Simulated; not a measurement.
{"material": "amorphous SiO₂/largely crystalline HfO₂ with an oxide layer of 50% Gd and 50% Y", "family": "dipole layers between amorphous silica and largely crystalline hafnia", "design": {"dopant": "Y", "codopant": "Gd", "share": 50}, "added_cations_1e14_per_cm2": {"Gd": 3.63, "Y": 3.63}, "method": "Learned potentials made this structure. NEP89 quenched the two films, and PET-MAD relaxed them, and then, with every mass set to 25 u, melted the middle of the stack at 5000 K, held it at 3200 K for 4.5 ps, cooled it to 1400 K in 9 ps and then to 100 K, and relaxed it. r²SCAN in VASP at 420 eV (PAW, Γ point, dipole correction) then relaxed it for up to 12 steps, towards 0.12 eV/Å. Atoms tagged 0 stayed where the potentials put them, and those tagged 2 moved as one body. A threshold shift is the vacuum step of a blank, which is the same stack with a layer of HfO₂, less this stack's. The learned potential is poor for open 4f shells, so it melted Y in place of Gd, and only the DFT relaxation tells the two apart. There Gd is trivalent, with its 4f electrons held in the core, so their levels are left out of the gap. Our DFT code has no PAW file of Eu, Gd or Yb with 4f in the core, so VASP calculated these cells. The undoped ones are our DFT code's.", "check_against_measurements": "This method missed its check: for six elements, differences between mean shifts were 0.32 V off, where 0.25 was allowed and predicting no change gives 0.44. That supports a large change's direction, and not its size. The other quantities are unchecked. Measured with Gd alone, in other stacks: about −0.35 V from a cap of unknown dose, though +0.11 V without the gate's silicon overlayer (Caraveo-Frescas et al., Applied Physics Letters, 2012). Measured with Y alone, in other stacks: −0.14 V for 0.1 nm of its oxide, and −0.22 V for 0.7 nm (Zheng et al., IEEE Transactions on Electron Devices, 2022).", "limits": "There is no silicon channel, gate metal or fixed charge, and the layer was put at the interface by hand. The potentials have no explicit long-range electrostatics. PET-MAD's energies favour large dipoles more than r²SCAN's do, so it probably exaggerates differences between layers. The slab's free faces can set its gap. The melt's height is fixed by an assumed volume for each oxide, which the added thickness mostly repeats.", "note": "This is one small glass. Its step scatters from glass to glass by 0.6 to 1.2 V, depending on the layer, so only the mean of many is a prediction. A state's shares are of its weight inside VASP's PAW spheres, and another division would give other shares.", "zero_of_the_shifts": "The blank only adds HfO₂ to HfO₂, which should shift nothing, yet its vacuum step lies 0.26 ± 0.05 V from that of the stack with no layer, for an unknown cause. So the zero of these shifts is unsure by about that much, and those from the blank were mostly more negative than the measured ones.", "threshold_shift_of_all_cells_V": {"mean": -0.5, "standard_error": 0.072, "cells": 128, "mean_from_the_stack_with_no_layer": -0.236}, "r2SCAN": {"vacuum_step_hafnia_less_silica_eV": -0.877, "slab_gap_eV": 4.362, "highest_filled_state_shares": {"O": 0.95, "Si": 0.0, "Hf": 0.05, "Gd": 0.0, "Y": 0.0}, "lowest_empty_state_shares": {"O": 0.14, "Si": 0.0, "Hf": 0.85, "Gd": 0.01, "Y": 0.0}, "threshold_shift_V": -0.129, "largest_force_left_eV_per_angstrom": 0.1, "dopants": {"Gd": {"effective_coordination_number": 5.43, "oxygen_bond_angstrom": 2.317, "share_of_its_oxygens_on_Si": 0.57, "share_of_its_oxygens_on_Hf": 0.62}, "Y": {"effective_coordination_number": 5.11, "oxygen_bond_angstrom": 2.255, "share_of_its_oxygens_on_Si": 0.45, "share_of_its_oxygens_on_Hf": 0.73}}, "Si_O_Si_bridges": 40, "oxygens_on_one_Si": 16, "O_O_bonds": 0}, "structure_from_the_learned_potentials": {"cell_angstrom": [10.5, 10.5, 29.0], "elements": "O Si O Si O O O O O O Si O Si O O O O Si O Si O O O Si O O Si O O O O Si Si Si O O Si O Si O O O O O O O Si Si Si O Si O Si Si O Si O O O O Si O Si Si O O O O O O Si O O Hf O O Hf Hf Hf Hf O Hf O O Hf O Hf Hf Hf Hf O Hf O O O Hf O O Hf Hf O O O O O O O O O O O Hf Hf O O O O O Hf O Hf Hf O Hf Hf O O O Hf O O O O O O O Hf O O O O O O O Gd O Y Y O O O O O Y Gd O Gd O O O O Gd Y O", "tags": "01110011101001001010010001100110000011100011000111010000011110111111101121121222211212222111122112211222212212121121222121121112222112111112121111111111111111111111", "positions_angstrom": [[3.092, 1.121, 7.529], [9.881, 7.393, 12.095], [5.276, 5.557, 9.812], [7.122, 8.216, 11.048], [2.183, 6.984, 5.738], [3.866, 6.94, 7.778], [5.585, 1.383, 12.153], [9.908, 8.703, 9.272], [4.027, 10.202, 13.372], [9.058, 6.115, 8.447], [10.392, 10.139, 9.983], [5.565, 9.463, 7.37], [1.804, 0.98, 8.494], [9.235, 3.315, 10.311], [3.583, 2.873, 5.715], [0.832, 9.074, 6.376], [2.043, 1.442, 11.959], [8.568, 6.41, 6.936], [1.48, 10.241, 9.506], [7.041, 9.083, 7.932], [3.903, 4.361, 8.012], [10.365, 6.69, 10.686], [1.005, 6.893, 8.049], [4.42, 4.039, 6.498], [9.868, 6.897, 6.047], [6.693, 3.931, 11.562], [5.521, 10.36, 12.818], [9.535, 0.22, 5.368], [8.294, 2.97, 7.997], [2.347, 1.681, 14.758], [6.099, 9.172, 11.882], [8.001, 0.454, 5.901], [0.483, 0.132, 6.103], [3.167, 1.306, 5.924], [6.786, 10.088, 5.163], [8.024, 4.979, 6.314], [2.393, 5.067, 11.352], [7.023, 5.494, 14.423], [6.859, 2.271, 11.586], [7.524, 7.674, 7.178], [7.779, 2.079, 5.722], [0.487, 0.898, 7.55], [7.059, 8.773, 9.534], [0.407, 3.304, 13.524], [7.997, 10.326, 7.43], [5.934, 3.531, 6.704], [3.774, 6.914, 6.134], [8.564, 2.215, 9.409], [5.458, 5.274, 14.16], [10.389, 10.243, 11.599], [7.532, 3.424, 6.646], [6.984, 6.62, 11.235], [3.947, 5.738, 8.885], [5.308, 9.598, 5.774], [4.627, 8.132, 5.422], [0.841, 7.464, 6.525], [4.285, 0.281, 5.356], [9.396, 0.813, 9.486], [8.556, 8.407, 11.85], [1.93, 2.285, 9.438], [2.098, 2.692, 11.0], [4.343, 5.45, 5.67], [10.237, 7.094, 9.106], [5.937, 5.36, 11.27], [7.091, 1.794, 10.06], [2.137, 5.947, 12.652], [4.621, 6.29, 15.14], [2.772, 5.928, 10.009], [3.384, 3.72, 11.327], [1.712, 0.873, 5.291], [0.828, 2.244, 14.6], [5.04, 5.58, 12.599], [3.73, 3.104, 21.83], [6.266, 7.859, 18.582], [6.19, 8.183, 16.469], [8.931, 8.35, 23.785], [1.144, 6.543, 14.308], [10.228, 3.099, 23.413], [2.316, 8.352, 22.312], [4.98, 3.1, 23.415], [6.451, 10.1, 22.023], [3.769, 0.004, 18.374], [2.313, 1.039, 20.191], [8.98, 6.598, 21.827], [8.306, 10.161, 19.452], [8.931, 1.352, 23.785], [10.228, 6.599, 23.413], [10.229, 10.098, 23.414], [7.565, 1.349, 22.309], [3.951, 4.775, 16.497], [2.234, 8.352, 20.2], [6.407, 2.415, 18.077], [4.609, 1.742, 18.839], [8.98, 10.098, 21.828], [3.682, 8.352, 23.788], [0.782, 4.654, 17.036], [8.39, 9.026, 15.024], [3.681, 4.856, 23.789], [2.315, 4.852, 22.313], [3.422, 6.738, 19.605], [8.72, 10.396, 17.404], [0.872, 4.85, 23.835], [3.681, 1.353, 23.788], [8.931, 4.851, 23.786], [1.203, 6.601, 22.024], [1.73, 10.383, 17.988], [8.982, 3.1, 21.827], [6.124, 8.349, 23.833], [0.478, 3.159, 18.714], [6.453, 3.099, 22.024], [6.445, 0.043, 14.158], [4.979, 10.099, 23.414], [0.998, 9.926, 19.84], [7.528, 8.315, 20.144], [6.124, 1.349, 23.836], [2.109, 8.171, 14.893], [1.202, 3.1, 22.026], [1.202, 10.102, 22.025], [7.566, 4.849, 22.31], [6.481, 10.003, 18.393], [2.315, 1.351, 22.313], [9.193, 6.663, 19.528], [0.151, 5.86, 18.546], [7.565, 8.35, 22.31], [7.054, 10.018, 16.247], [2.53, 5.038, 20.185], [6.329, 1.484, 16.358], [3.73, 10.101, 21.829], [4.979, 6.599, 23.413], [6.452, 6.599, 22.022], [3.731, 6.602, 21.829], [8.334, 4.833, 20.08], [4.148, 10.393, 16.45], [0.873, 8.35, 23.837], [8.406, 2.78, 17.935], [7.59, 1.53, 20.082], [9.216, 3.035, 19.713], [3.298, 6.369, 17.583], [2.094, 5.19, 15.514], [0.873, 1.349, 23.837], [0.43, 8.236, 12.984], [6.124, 4.848, 23.835], [4.236, 8.576, 18.502], [5.338, 6.43, 19.51], [1.762, 10.182, 13.165], [9.938, 8.693, 19.496], [2.794, 3.04, 19.501], [4.499, 1.547, 14.906], [2.635, 3.601, 17.406], [0.268, 2.892, 16.019], [9.627, 6.145, 13.092], [7.989, 6.901, 17.922], [8.119, 1.984, 12.577], [3.843, 8.097, 16.144], [8.192, 6.871, 15.619], [5.513, 4.057, 17.563], [8.862, 10.413, 13.268], [0.038, 0.763, 14.428], [10.032, 0.878, 19.551], [4.833, 3.829, 14.732], [1.081, 4.057, 11.126], [10.438, 1.235, 17.356], [9.462, 4.025, 12.221], [10.213, 6.0, 15.776]]}, "structure_after_r2SCAN": {"cell_angstrom": [10.5, 10.5, 29.0], "elements": "O Si O Si O O O O O O Si O Si O O O O Si O Si O O O Si O O Si O O O O Si Si Si O O Si O Si O O O O O O O Si Si Si O Si O Si Si O Si O O O O Si O Si Si O O O O O O Si O O Hf O O Hf Hf Hf Hf O Hf O O Hf O Hf Hf Hf Hf O Hf O O O Hf O O Hf Hf O O O O O O O O O O O Hf Hf O O O O O Hf O Hf Hf O Hf Hf O O O Hf O O O O O O O Hf O O O O O O O Gd O Y Y O O O O O Y Gd O Gd O O O O Gd Y O", "tags": "01110011101001001010010001100110000011100011000111010000011110111111101121121222211212222111122112211222212212121121222121121112222112111112121111111111111111111111", "positions_angstrom": [[3.092, 1.121, 7.529], [9.946, 7.43, 12.085], [5.318, 5.618, 9.74], [7.185, 8.22, 11.032], [2.183, 6.984, 5.738], [3.866, 6.94, 7.778], [5.615, 1.376, 12.123], [9.918, 8.699, 9.261], [4.119, 10.186, 13.405], [9.058, 6.115, 8.447], [10.422, 10.131, 9.959], [5.565, 9.463, 7.37], [1.804, 0.98, 8.494], [9.245, 3.314, 10.312], [3.583, 2.873, 5.715], [0.832, 9.074, 6.376], [2.062, 1.47, 11.92], [8.568, 6.41, 6.936], [1.511, 10.216, 9.476], [7.041, 9.083, 7.932], [3.903, 4.361, 8.012], [10.376, 6.677, 10.683], [1.005, 6.893, 8.049], [4.42, 4.039, 6.498], [9.868, 6.897, 6.047], [6.676, 3.937, 11.449], [5.59, 10.361, 12.804], [9.535, 0.22, 5.368], [8.294, 2.97, 7.997], [2.449, 1.732, 14.676], [6.152, 9.151, 11.882], [8.001, 0.454, 5.901], [0.483, 0.132, 6.103], [3.167, 1.306, 5.924], [6.786, 10.088, 5.163], [8.024, 4.979, 6.314], [2.411, 5.082, 11.322], [7.169, 5.446, 14.174], [6.865, 2.293, 11.546], [7.524, 7.674, 7.178], [7.779, 2.079, 5.722], [0.487, 0.898, 7.55], [7.078, 8.792, 9.528], [0.439, 3.327, 13.397], [7.997, 10.326, 7.43], [5.934, 3.531, 6.704], [3.774, 6.914, 6.134], [8.592, 2.209, 9.4], [5.581, 5.3, 14.019], [10.445, 10.257, 11.565], [7.532, 3.424, 6.646], [7.076, 6.616, 11.169], [3.947, 5.738, 8.885], [5.308, 9.598, 5.774], [4.627, 8.132, 5.422], [0.841, 7.464, 6.525], [4.285, 0.281, 5.356], [9.43, 0.812, 9.472], [8.621, 8.428, 11.822], [1.896, 2.297, 9.411], [2.094, 2.722, 10.963], [4.343, 5.45, 5.67], [10.241, 7.086, 9.106], [5.986, 5.392, 11.18], [7.127, 1.76, 10.043], [2.188, 5.968, 12.615], [4.838, 6.36, 15.028], [2.791, 5.965, 10.0], [3.398, 3.734, 11.26], [1.712, 0.873, 5.291], [0.939, 2.314, 14.482], [5.073, 5.633, 12.49], [4.059, 3.152, 21.609], [6.536, 7.868, 18.417], [6.388, 8.223, 16.339], [9.26, 8.398, 23.564], [1.274, 6.613, 14.274], [10.556, 3.147, 23.192], [2.645, 8.399, 22.091], [5.308, 3.147, 23.193], [6.78, 10.147, 21.801], [4.043, 0.021, 18.395], [2.636, 1.047, 19.963], [9.309, 6.646, 21.606], [8.569, 10.204, 19.263], [9.259, 1.4, 23.563], [10.556, 6.646, 23.191], [10.558, 10.146, 23.192], [7.893, 1.397, 22.088], [4.13, 4.858, 16.356], [2.52, 8.415, 20.008], [6.649, 2.536, 17.91], [4.911, 1.775, 18.696], [9.308, 10.146, 21.606], [4.011, 8.4, 23.567], [0.998, 4.69, 16.912], [8.544, 9.085, 14.924], [4.01, 4.904, 23.568], [2.644, 4.9, 22.092], [3.705, 6.786, 19.431], [8.923, 10.486, 17.245], [1.201, 4.897, 23.614], [4.01, 1.4, 23.566], [9.26, 4.899, 23.564], [1.531, 6.649, 21.803], [2.021, 10.332, 17.848], [9.31, 3.148, 21.605], [6.453, 8.396, 23.612], [0.748, 3.185, 18.541], [6.782, 3.147, 21.803], [6.549, 0.061, 14.112], [5.308, 10.146, 23.193], [1.227, 9.943, 19.667], [7.815, 8.339, 19.955], [6.452, 1.397, 23.614], [2.245, 8.232, 14.85], [1.531, 3.148, 21.804], [1.531, 10.149, 21.804], [7.894, 4.897, 22.088], [6.727, 10.009, 18.268], [2.643, 1.399, 22.092], [9.433, 6.698, 19.349], [0.4, 5.881, 18.433], [7.893, 8.398, 22.088], [7.218, 10.075, 16.156], [2.836, 5.073, 19.986], [6.541, 1.559, 16.236], [4.059, 10.148, 21.608], [5.307, 6.646, 23.192], [6.78, 6.647, 21.801], [4.06, 6.65, 21.608], [8.585, 4.876, 19.912], [4.391, 10.454, 16.433], [1.202, 8.398, 23.616], [8.626, 2.912, 17.757], [7.894, 1.571, 19.889], [9.482, 3.082, 19.498], [3.472, 6.431, 17.435], [2.277, 5.257, 15.387], [1.202, 1.397, 23.616], [0.557, 8.25, 12.909], [6.452, 4.896, 23.614], [4.527, 8.587, 18.392], [5.606, 6.419, 19.289], [1.859, 10.18, 13.151], [10.192, 8.729, 19.277], [3.078, 3.084, 19.294], [4.622, 1.591, 14.898], [2.866, 3.603, 17.197], [0.42, 2.998, 15.891], [9.668, 6.227, 13.13], [8.227, 6.907, 17.746], [8.118, 2.072, 12.562], [4.025, 8.194, 16.051], [8.343, 6.876, 15.42], [5.683, 4.125, 17.406], [8.933, 10.506, 13.206], [0.137, 0.827, 14.415], [10.31, 0.912, 19.34], [4.952, 3.875, 14.612], [1.093, 4.098, 11.07], [10.766, 1.196, 17.134], [9.436, 4.106, 12.2], [10.401, 6.04, 15.711]]}, "run_times": ["melt and quench of 2 cells with the learned potential PET-MAD, 64 runs (164 atoms): 1,919 to 4,267 s each on 4 vCPUs (AMD EPYC, Intel Xeon).", "r²SCAN relaxation in VASP, 128 runs (164 atoms): 941 to 3,904 s each on 16 vCPUs (AMD EPYC, Intel Xeon).", "HSE06 single point in VASP, 4 runs (164 atoms): 1,253 to 2,311 s each on 16 vCPUs (AMD EPYC, Intel Xeon)."]}